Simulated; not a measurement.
{"formula": "ZrNiZn2", "space_group": "Cmcm", "property": "Bader charges", "method": {"name": "r²SCAN, with Bader's analysis of the density", "program": "our DFT code", "known_error": "In our tests on over 100 crystals, our DFT code's and VASP's mean charges of an element differed by 0.01 e in the median, and by about 0.3 e at most, in perchlorates, where our DFT code's match a calculation with all the electrons."}, "notes": ["A Bader charge is not an oxidation state: in a salt it's usually smaller, and in an alloy it also counts how the atoms share the space.", "Our own script averages the atoms' charges, and gives any maximum of the density on a bond between two like atoms of a non-metal or metalloid to those atoms.", "Electrons between the atoms, as in an electride, count as an atom's unless the density has a maximum there."], "values": {"mean_charges_e": {"Zr": 1.49, "Ni": -0.9, "Zn": -0.3}, "mean_basin_volumes_Å3": {"Zr": 14.9, "Ni": 15.2, "Zn": 15.0}}, "structure": {"cell": {"a": 4.006, "b": 8.93, "c": 6.722}, "sites": [["Zr", "4c", 0, 0.0715, 0.25], ["Ni", "4c", 0, 0.7831, 0.25], ["Zn", "8f", 0, 0.3624, 0.0548]], "relaxed_in": "r²SCAN", "starting_structure": "a calculated one from the Alexandria database"}, "ground_state": {"method": "r²SCAN", "program": "our DFT code", "energy_above_hull_meV_per_atom": 23, "magnetic_order": "none"}, "run_times": {"this_property": ["Our DFT code, r²SCAN single point with Bader charges (8 atoms, 800 k-points): 35 s on 4 vCPUs (AMD EPYC)."]}}